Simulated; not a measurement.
{"formula": "LaPtAg", "space_group": "Pnma", "property": "optical response and colour of a metal", "method": {"name": "r²SCAN", "program": "dft", "known_error": "In our tests on 21 metals, its reflectance near 633 nm missed the measured one by 4 percentage points in the median, but by 19 to 28 in copper, TiN and AuAl₂, and in an earlier test by 38 in VN."}, "notes": ["The spectrum is that of independent particles, without local fields or spin–orbit coupling. The free electrons' damping isn't calculated, but taken as 0.1 eV. The transitions between bands are smeared by 0.1 eV, and their lifetimes, which would smooth peaks and dips, are left out.", "A reflectance is a flat surface's at normal incidence, and the colour is that of its mirror reflection in daylight. They and ε are means over polarisations. The film is free-standing and has that mean ε, and the sunlight is AM1.5G. The sphere is far smaller than the wavelength, and a value for a range is a mean over photon energy. The dip is the lowest clear local minimum from 390 to 750 nm, and its place is only rough.", "r²SCAN puts the filled d bands of Ag too high, so any transitions from them begin too low, in a true metal by some tenths of an eV. r²SCAN misplaces the f levels of La, so the transitions from or to them are unreliable.", "The lowest plasmon is taken as the first energy at which ε₁ rises through zero with an ε₂ under 2, or under 5 if that zero is sharp. The strongest peak of energy loss can lie far higher. Over 8 eV ε₁ often grazes zero, so the plasmon can be many eV wide, and another zero could have counted. Its energy hasn't been tested against measurement."], "caution": "The crystal's structure or ground state is in some doubt; see the notes after the results.", "values": {"unscreened_plasma_energy_of_free_electrons_eV": 3.29, "least_unscreened_plasma_energy_over_polarisations_eV": 2.84, "polarisation_of_plasmon_and_onset": "along b", "lowest_plasmon_eV": 11.33, "interband_onset_eV": null, "reflectance_percent": {"450 nm": 42, "550 nm": 40, "633 nm": 47, "650 nm": 49}, "permittivity_at_633_nm": {"ε1": -0.78, "ε2": 12}, "dip_in_reflectance": {"wavelength_nm": 500, "reflectance_percent": 38}, "interband_ε2": {"0.5 eV": 73, "0.75 eV": 55, "1 eV": 31, "1.25 eV": 20, "1.5 eV": 16, "2 eV": 11, "3 eV": 14, "5 eV": 7.8}, "plasmonic_quality_−ε1/ε2_at_633_nm": 0.07, "colour_CIELAB": {"L*": 70, "a*": 6, "b*": -1, "C*": 6}, "sunlight_absorbed_by_an_opaque_piece_percent": 46, "daylight_through_a_10_nm_film_percent": 38, "width_of_hyperbolic_range_eV": 0.0, "absorption_of_a_small_sphere_in_water_um2_per_um3": {"400 to 700 nm": 17, "700 to 1350 nm": 7.4}, "mean_interband_ε2_from_800_to_2500_nm": 37}, "structure": {"cell": {"a": 7.363, "b": 4.188, "c": 8.829}, "sites": [["La", "4c", 0.0574, 0.25, 0.1863], ["Pt", "4c", 0.2306, 0.25, 0.8718], ["Ag", "4c", 0.1208, 0.25, 0.5579]], "relaxed_in": "r²SCAN", "starting_structure": "a guess, made by putting other elements into another crystal's structure, and relaxing or resizing it with learned potentials"}, "ground_state": {"method": "r²SCAN", "program": "dft", "energy_above_hull_meV_per_atom": 0, "magnetic_order": "none"}, "notes_on_the_results": {"notes": ["The free electrons' plasma energy is 3.29 eV (3.2 along a, 3.8 along b and 2.8 along c). The plasmon is given for light polarised along b, where the crystal conducts best. That polarisation's ε₁ first rises through zero at 1.87 eV, but with an ε₂ of 11 that is too damped to count as a plasmon. The lowest zero that is sharp, or has little loss, is the plasmon at 11.33 eV.", "Up to 8 eV, the mean ε₂ of the transitions between bands has a local peak of 14 at 3.2 eV. For light polarised along b, the ε₂ of the transitions between bands is already over 1 at 0.3 eV, the lowest energy that is looked at, so no onset is given. A clear window, in which it stays under 1 just above the plasmon, is looked for only where the plasmon lies under 5 eV.", "At 633 nm, by axis, ε is 0.19 + 14i along a, 0.90 + 11i along b and −3.4 + 9.7i along c. Depending on the polarisation, it reflects 48% along a, 42% along b and 51% along c, a contrast of 9 points.", "The absorption of a small sphere of it in water has no strong, clear peak between 0.5 and 5 eV, but rises to 61 μm² per μm³ by 5 eV. The sphere's plasmon needs ε₁ near −3.5 and a small ε₂.", "From 3.16 eV to 3.82 eV, ε₁ is negative for one polarisation and positive for another, and that is the widest of several such stretches. But to count as hyperbolic it has to be larger in size than ε₂ in both, and no such range is 0.05 eV wide. Within that stretch it comes nearest at 3.44 eV, where ε is 0.85 + 14i along a, −2.8 + 13i along b and 3.9 + 12i along c.", "The remaining notes are on the crystal's structure and ground state.", "Learned potentials relaxed some other structures of this formula and put them higher, and DFT didn't calculate them, so one may still be lower."]}, "run_times": {"this_property": ["r²SCAN single point with independent-particle optics (12 atoms, 240 k-points, 120-point k-mesh for the optics, 243 bands, k·p interpolation between the k-points): 3.0 min on 4 vCPUs (AMD EPYC)."]}}